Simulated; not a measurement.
{"material": "amorphous La₀.₈Sm₀.₂O₁.₅ on 4H-SiC", "family": "amorphous insulators on GaN and silicon carbide", "design": {"channel": "4H-SiC", "host": "La", "guest": "Sm", "share": 0.2, "nitrogen": 0}, "what": "one cell of amorphous La₀.₈Sm₀.₂O₁.₅", "formula": "La29Sm7O54", "method": "Quenched from the melt with the learned potential PET-MAD, which also gave the vibrations, and relaxed with its cell in r²SCAN (our DFT code). The gap with vibrations is from one snapshot, so its difference from the gap at rest is noisy. A gap is at Γ. It passes over one filled level for every 20 anions, and up to as many empty ones that are spread over fewer than ten atoms. The optical permittivity is from r²SCAN in VASP.", "check_against_measurements": {"summary": "Barriers for holes were compared with 18 photoemission values from three groups, mostly of simple oxides on GaN. A change of insulator within one group's values was 0.63 eV off, against 1.03 eV for predicting no change, but among the metal oxides alone it was hardly better than predicting no change. Barriers for electrons failed the same check (1.6 eV off, no better than no change), and oxynitrides, the interface's own dipole and the other properties are unchecked.", "properties": {"barrier for holes": {"bar": "missed, with an error in a change of 0.63 eV, where 0.5 was allowed and predicting no change gives 1.03", "least_change_taken_as_resolved": "0.65 eV"}}, "failed": {"barrier for electrons": "an error in a change of 1.63 eV, against a bar of 0.50 and 1.60 for predicting no change"}}, "known_limit": "Against 12 measured cases on GaN and SiC, ten of this method's conduction edges were within about 0.8 eV, as often high as low. MgO's was about 3 eV too low, and that of an oxide of Al and Ti 1.5 eV too high. So a change in the barrier for electrons between insulators was no better than predicting none. Where our DFT code holds a lanthanide's 4f shell in the core, it uses pslibrary's PAW files with an added f projector. That projector was set by agreement with VASP, so a repeat in VASP isn't wholly independent.", "caveats": ["The learned potential treated Sm as Y. DFT has Sm with its 4f shell in the core, so the edges leave out any 4f levels.", "By our own rule, a cell is partly crystallised if its cations' strongest Bragg peak is over half a perfect crystal's. Glassy ones have 0.15 to 0.4 of it, and some lie between.", "The hybrid's gaps of these glasses can miss those of real films by about 2 eV either way. Silica's is 9.9 eV against a measured 8.9 (Afanas'ev and Stesmans, 2000), and MgO's barriers on GaN are 2.3 eV for holes and 0.1 for electrons, against a measured 1.2 and 2.8 (Supardan and colleagues, 2019)."], "quench_ps": 13.8, "partly_crystallised": true, "density_g_cm3": 6.443, "optical_permittivity_zz": 4.283, "gap_ev": {"r2scan": 3.982, "hse06": 4.992, "dielectric_dependent_pbe0": 5.583, "dielectric_dependent_pbe0_with_vibrations": 5.218}, "cations": {"La": {"anions_around": 6.414, "median_bond_angstrom": 2.475}, "Sm": {"anions_around": 6.0, "median_bond_angstrom": 2.356}}, "largest_force_left_ev_angstrom": 0.449, "structure_from_learned_potential": {"lattice_angstrom": [[11.511, 0.0, 0.0], [0.0, 11.511, 0.0], [0.0, 0.0, 11.511]], "sites_fractional": [["La", 0.5469, 0.3849, 0.8705], ["La", 0.7641, 0.8468, 0.3947], ["La", 0.8725, 0.0805, 0.1653], ["O", 0.2408, 0.2954, 0.1649], ["O", 0.2607, 0.7756, 0.8727], ["O", 0.0837, 0.6774, 0.283], ["O", 0.936, 0.2699, 0.0226], ["O", 0.951, 0.8431, 0.5125], ["La", 0.5704, 0.8646, 0.6525], ["O", 0.4119, 0.7345, 0.6156], ["La", 0.0244, 0.5538, 0.4347], ["O", 0.4634, 0.4987, 0.4736], ["O", 0.1889, 0.3983, 0.4407], ["O", 0.3423, 0.5749, 0.2517], ["La", 0.2312, 0.0853, 0.1624], ["O", 0.6913, 0.7525, 0.1303], ["O", 0.507, 0.1912, 0.4158], ["O", 0.3988, 0.5302, 0.9586], ["O", 0.6509, 0.5307, 0.9678], ["La", 0.0893, 0.8825, 0.3444], ["O", 0.4264, 0.2228, 0.9322], ["O", 0.199, 0.3059, 0.8357], ["La", 0.8511, 0.3446, 0.6299], ["Sm", 0.5592, 0.8925, 0.1941], ["La", 0.513, 0.3318, 0.5731], ["O", 0.7526, 0.8805, 0.7752], ["O", 0.8805, 0.5405, 0.5783], ["La", 0.3067, 0.1346, 0.7883], ["O", 0.7054, 0.995, 0.5342], ["La", 0.3653, 0.056, 0.4736], ["O", 0.8513, 0.622, 0.8647], ["Sm", 0.6979, 0.147, 0.4066], ["O", 0.8716, 0.4851, 0.1229], ["La", 0.0732, 0.8974, 0.9331], ["O", 0.5228, 0.7714, 0.835], ["O", 0.9419, 0.3982, 0.8161], ["La", 0.7346, 0.0653, 0.8789], ["O", 0.2346, 0.0341, 0.9582], ["O", 0.1955, 0.0852, 0.385], ["Sm", 0.8137, 0.4178, 0.9553], ["O", 0.0394, 0.7166, 0.02], ["La", 0.0566, 0.5776, 0.8604], ["O", 0.9625, 0.385, 0.3465], ["O", 0.6952, 0.003, 0.2764], ["O", 0.4263, 0.0398, 0.1929], ["La", 0.0194, 0.2108, 0.8501], ["La", 0.674, 0.56, 0.4718], ["O", 0.6852, 0.2578, 0.9579], ["O", 0.8485, 0.1601, 0.741], ["O", 0.0515, 0.273, 0.6124], ["La", 0.0462, 0.3654, 0.1529], ["Sm", 0.3029, 0.3726, 0.9994], ["O", 0.4259, 0.7744, 0.1032], ["La", 0.8943, 0.6895, 0.1654], ["O", 0.6607, 0.3816, 0.7058], ["Sm", 0.7796, 0.4032, 0.2761], ["O", 0.3873, 0.979, 0.6794], ["La", 0.5524, 0.1902, 0.1138], ["O", 0.185, 0.5644, 0.6898], ["O", 0.8368, 0.6201, 0.3517], ["O", 0.1716, 0.8877, 0.1552], ["O", 0.0393, 0.7763, 0.7664], ["La", 0.386, 0.6965, 0.4228], ["La", 0.8689, 0.7187, 0.6786], ["Sm", 0.2144, 0.3787, 0.6414], ["O", 0.1527, 0.4956, 0.0282], ["La", 0.9162, 0.0218, 0.6128], ["O", 0.7154, 0.3446, 0.4623], ["La", 0.2075, 0.8419, 0.6678], ["La", 0.2211, 0.6831, 0.1172], ["O", 0.5452, 0.8012, 0.3679], ["O", 0.1102, 0.0181, 0.7337], ["La", 0.3619, 0.3898, 0.3152], ["O", 0.6975, 0.7335, 0.5663], ["O", 0.625, 0.5087, 0.2829], ["O", 0.732, 0.2296, 0.2258], ["O", 0.3319, 0.2173, 0.5965], ["O", 0.9094, 0.0235, 0.968], ["La", 0.3744, 0.6179, 0.7754], ["O", 0.5975, 0.9825, 0.0097], ["O", 0.8966, 0.1384, 0.4553], ["O", 0.2522, 0.8492, 0.4665], ["La", 0.5267, 0.5797, 0.127], ["La", 0.6962, 0.7362, 0.9287], ["La", 0.4034, 0.8962, 0.9517], ["O", 0.9105, 0.8862, 0.2484], ["O", 0.4661, 0.3703, 0.1307], ["O", 0.0374, 0.1632, 0.2277], ["O", 0.4006, 0.418, 0.7223], ["Sm", 0.0656, 0.2308, 0.4202]]}, "structure_after_r2scan": {"lattice_angstrom": [[11.425, -0.217, 0.14], [-0.217, 11.347, -0.065], [0.14, -0.065, 11.824]], "sites_fractional": [["La", 0.5059, 0.3325, 0.8666], ["La", 0.7548, 0.8473, 0.4074], ["La", 0.8588, 0.0332, 0.1513], ["O", 0.2036, 0.312, 0.1954], ["O", 0.2806, 0.8337, 0.8528], ["O", 0.0635, 0.672, 0.2689], ["O", 0.926, 0.1651, 0.9977], ["O", 0.9395, 0.8517, 0.5185], ["La", 0.5636, 0.893, 0.6572], ["O", 0.4186, 0.7255, 0.6332], ["La", 0.0548, 0.5619, 0.4285], ["O", 0.4811, 0.4895, 0.4672], ["O", 0.2118, 0.4301, 0.4479], ["O", 0.365, 0.5773, 0.252], ["La", 0.2265, 0.094, 0.1692], ["O", 0.6747, 0.7393, 0.1315], ["O", 0.5297, 0.2124, 0.3959], ["O", 0.3061, 0.563, 0.985], ["O", 0.5784, 0.5326, 0.9264], ["La", 0.0829, 0.8808, 0.3564], ["O", 0.4976, 0.1043, 0.8182], ["O", 0.2577, 0.2986, 0.8279], ["La", 0.8699, 0.3481, 0.6301], ["Sm", 0.5513, 0.8946, 0.2031], ["La", 0.5357, 0.3222, 0.5784], ["O", 0.7739, 0.9225, 0.7712], ["O", 0.8855, 0.5577, 0.5766], ["La", 0.2951, 0.1075, 0.7425], ["O", 0.6994, 0.0105, 0.5378], ["La", 0.3976, 0.0571, 0.433], ["O", 0.8308, 0.6481, 0.8758], ["Sm", 0.7325, 0.1601, 0.4091], ["O", 0.841, 0.4891, 0.1056], ["La", 0.0847, 0.9038, 0.9267], ["O", 0.5362, 0.8149, 0.8405], ["O", 0.9301, 0.4218, 0.8087], ["La", 0.718, 0.1179, 0.8696], ["O", 0.2396, 0.0593, 0.9689], ["O", 0.2063, 0.0771, 0.3855], ["Sm", 0.7725, 0.4587, 0.9221], ["O", 0.0718, 0.7051, 0.0179], ["La", 0.0679, 0.5763, 0.8679], ["O", 0.9702, 0.3917, 0.3423], ["O", 0.7006, 0.0055, 0.2854], ["O", 0.4266, 0.054, 0.2142], ["La", 0.0368, 0.2406, 0.8447], ["La", 0.6811, 0.5643, 0.5113], ["O", 0.6681, 0.2799, 0.9774], ["O", 0.8676, 0.1769, 0.7498], ["O", 0.0768, 0.3007, 0.6213], ["La", 0.9863, 0.3142, 0.1477], ["Sm", 0.2616, 0.3753, 0.0128], ["O", 0.4276, 0.786, 0.0881], ["La", 0.9022, 0.7021, 0.1458], ["O", 0.6732, 0.3403, 0.7368], ["Sm", 0.7664, 0.4359, 0.2765], ["O", 0.3657, 0.9662, 0.6103], ["La", 0.5797, 0.2122, 0.1528], ["O", 0.2132, 0.5839, 0.7226], ["O", 0.769, 0.6294, 0.3511], ["O", 0.1743, 0.8941, 0.1753], ["O", 0.0457, 0.77, 0.771], ["La", 0.3945, 0.6776, 0.4422], ["La", 0.8691, 0.7269, 0.6903], ["Sm", 0.2512, 0.4029, 0.6413], ["O", 0.0726, 0.394, 0.9868], ["La", 0.9166, 0.023, 0.6351], ["O", 0.7258, 0.3601, 0.4757], ["La", 0.2198, 0.8012, 0.6629], ["La", 0.2349, 0.7004, 0.1336], ["O", 0.5163, 0.8356, 0.3858], ["O", 0.0965, 0.0324, 0.7521], ["La", 0.3754, 0.3879, 0.3128], ["O", 0.691, 0.746, 0.5876], ["O", 0.5767, 0.42, 0.2239], ["O", 0.7751, 0.2402, 0.2278], ["O", 0.3528, 0.2252, 0.5813], ["O", 0.894, 0.8789, 0.0219], ["La", 0.4136, 0.634, 0.813], ["O", 0.6377, 0.0003, 0.0345], ["O", 0.912, 0.1654, 0.4915], ["O", 0.2008, 0.7409, 0.4681], ["La", 0.5278, 0.585, 0.1108], ["La", 0.7136, 0.8061, 0.9408], ["La", 0.4186, 0.9442, 0.9531], ["O", 0.9059, 0.8699, 0.2702], ["O", 0.4349, 0.3127, 0.066], ["O", 0.0227, 0.1321, 0.239], ["O", 0.4391, 0.4464, 0.7149], ["Sm", 0.0823, 0.2428, 0.4178]]}, "run_times": ["r²SCAN and HSE06 on the channel's crystal in our DFT code (8 atoms): 8 s on 16 vCPUs (Intel Xeon).", "melt, quench and vibrations of the glass with PET-MAD, 6 runs (90 atoms): 1,674 to 1,742 s each on 4 vCPUs (AMD EPYC).", "r²SCAN relaxation of the glass in our DFT code, 6 runs (90 atoms): 443 to 1,576 s each on 16 vCPUs (AMD EPYC, Intel Xeon).", "levels of the glass in our DFT code, once with HSE06 and twice with dielectric-dependent PBE0, 6 runs (90 atoms): 306 to 807 s each on 16 vCPUs (AMD EPYC, Intel Xeon).", "melt and quench of the insulator on the channel with PET-MAD, 10 runs (265 atoms): 685 to 6,556 s each on 16 vCPUs (AMD EPYC, Intel Xeon).", "r²SCAN relaxation of the stack in our DFT code, 10 runs (361 atoms): 287 to 1,884 s each on 16 vCPUs (AMD EPYC, Intel Xeon)."]}